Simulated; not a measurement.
{"formula": "Bi2Sn3Te6", "space_group": "R3m", "property": "plasma frequency and Fermi velocity", "method": {"name": "r²SCAN+rVV10", "program": "The DFT code and BoltzTraP2 26.3.1", "known_error": "In our tests on 28 metals, its plasma frequencies missed the measured ones by 13% in the median and were mostly too high, most of all in the magnets Fe and FeSn, at 1.7 and 2.6 times the measured."}, "notes": ["BoltzTraP2 interpolated the bands from 9800 irreducible k-points. The sums over the Fermi surface are at 300 K, without spin–orbit coupling. The plasma frequency is Drude's, unscreened. All electrons are taken to have one mean free path λ, which isn't calculated. Correlations that make electrons heavier are left out."], "caution": "Some of these results are doubtful; see the notes after them.", "values": {"plasma_frequency_eV": 1.01, "rms_fermi_velocity_1e5_m_per_s": 3.66, "resistivity_times_mean_free_path_1e-16_ohm_m2": 194, "lowest_plasma_frequency_eV": 0.62, "highest_plasma_frequency_eV": 1.16, "resistivity_times_mean_free_path_along_best_axis_1e-16_ohm_m2": 149, "resistivity_times_mean_free_path_along_worst_axis_1e-16_ohm_m2": 493}, "structure": {"cell": {"a": 4.404, "c": 66.009}, "sites": [["Bi", "3a", 0, 0, 0], ["Bi", "3a", 0, 0, 0.2721], ["Sn", "3a", 0, 0, 0.4535], ["Sn", "3a", 0, 0, 0.5444], ["Sn", "3a", 0, 0, 0.7275], ["Te", "3a", 0, 0, 0.0846], ["Te", "3a", 0, 0, 0.188], ["Te", "3a", 0, 0, 0.3598], ["Te", "3a", 0, 0, 0.6365], ["Te", "3a", 0, 0, 0.8101], ["Te", "3a", 0, 0, 0.9128]], "relaxed_in": "r²SCAN+rVV10", "starting_structure": "a calculated one from the Alexandria database"}, "ground_state": {"method": "r²SCAN+rVV10", "program": "dft", "energy_above_hull_meV_per_atom": 30, "magnetic_order": "none"}, "notes_on_the_results": {"notes": ["The plasma frequency is 1.16 eV in the ab plane and 0.62 along c, with a root mean square of 1.01. On their own k-mesh, these sums have 0.099 states per eV and atom at the Fermi level.", "The resistivity times λ is 149 × 10⁻¹⁶ Ω m² in the ab plane and 493 along c, with a harmonic mean of 194.", "In this method it has few carriers, whose number rests on a slight overlap of the bands, so these figures are only rough.", "The remaining notes are on the crystal's structure and ground state.", "Another structure of this formula, one built by analogy with a form of Pb₃Bi₂Te₆, in space group R-3m, lies 27 meV per atom below the crystal.", "The ground state's bands, in r²SCAN+rVV10, touch or overlap only slightly, and that functional can close a real gap."]}, "run_times": {"this_property": ["r²SCAN+rVV10 single point with band energies, 20 runs (11 atoms, 169 k-points): from 11 s (bands at 30 k-points) to 3.8 min (bands at 1,634 k-points) on 16 vCPUs (AMD EPYC), summing to 39 min.", "BoltzTraP2, band interpolation and Boltzmann transport, 5 runs (11 atoms, 5 bands): from 3 s (30 irreducible k-points) to 10 s (1,156 irreducible k-points) on 4 vCPUs (AMD EPYC), summing to 24 s.", "BoltzTraP2, band interpolation and Boltzmann transport, 2 runs (11 atoms, 5 bands): 49 s (3,813 irreducible k-points) and 12 min (9,800 irreducible k-points) on 32 vCPUs.", "Together these used 17 vCPU-hours."]}}